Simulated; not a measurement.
{"fragment": "BH2Br", "formula": "BH2Br", "face": "Mo(321)", "about": "Part of a network of reactions for the thermal atomic layer deposition of Mo on itself. The slab was cut from the crystal at rev-vdW-DF2's lattice (a = 3.149 Å), and is 8.2 Å thick, with its lowest 45% of atoms held. It has narrow (110) terraces, between close-packed steps. In rev-vdW-DF2's tests of this slab with Cl, CO and an adatom, a finer k-mesh than the energies' moved an energy of adsorption by up to 0.02 eV (0.9%), a wider cell (where the site was the same) by 0.010 eV (0.5%), and more held layers by 0.007 eV (0.4%), where the percentages are of those energies' mean size.", "method": "Plane-wave PAW DFT. rev-vdW-DF2 made the structures and vibrations, from starts that learned potentials proposed, and r²SCAN+rVV10, optB88-vdW and RPBE are single points on those structures. optB88-vdW is close kin to rev-vdW-DF2, so their agreement shows little, and RPBE has no dispersion, so it binds large fragments too weakly. A star marks what is adsorbed. Each fragment is alone in its cell on a clean face, where a film that grows is crowded and rough. Energies are electronic, with no zero-point energy unless they say so. The slab is Mo66, with its lowest 30 atoms held, in a cell of 1.11 nm² by 25 Å, with a dipole correction. Its k-mesh is 2×2 shifted for structures and 3×3 for energies, which are extrapolated from a Gaussian smearing of 0.2 eV. Each energy had a search for lower electronic states. rev-vdW-DF2's also tested for a magnet, and the other methods have spin only where it found one. Free molecules and solids were relaxed in rev-vdW-DF2 too, in cells and meshes of their own, and each method has one cutoff for them and the slab. Atoms count as bonded within 1.22 times the sum of their covalent radii plus 0.1 Å, and hollows of different stacking aren't told apart. Wavenumbers are with the slab held still, so by the reduced mass the stretch of a bond to one of its atoms is too low, by up to about half where that atom is much the lighter.", "search": "The learned potential PET-MAD relaxed 40 starts, which were made by docking it at random sites. It then tried 16 changes to the lowest. Another learned potential relaxed 96 more starts. DFT relaxed 5 of the proposed structures.", "known_errors": ["Against 9 binding energies of H, O and small molecules on Ru, Rh and Ir, derived from measurements, the mean absolute error was 0.33 eV (29% of the mean size) in rev-vdW-DF2, 0.49 (43%) in r²SCAN+rVV10, 0.33 (29%) in optB88-vdW and 0.29 (25%) in RPBE. In rev-vdW-DF2, all of them were too strong. RPBE's error is mostly that of NH₃ and two alkanes, which it binds too weakly or not at all. In rev-vdW-DF2, 7 differences between them of over 0.2 eV (0.61 on average) were 25% off, and 100% had the right sign. So rev-vdW-DF2 missed our pass mark (0.2 eV and 25%, with differences under 50% off and 85% right in sign). Trends between faces are barely tested. No measured case had a halogen, a precursor or a large ligand, or was on Mo or a compound.", "A random 75 early fragments were searched again, about three times as hard and from another seed. In rev-vdW-DF2 that found a state over 0.1 eV lower (3% of a mean formation energy) in 6 of them, by at most 0.8 eV. The larger ones among them had had about 50 to 65 starts on PET-MAD, where later ones have 112."], "first_starts_that_became_something_else_on_PET-MAD": {"BH2* + Br*": 23, "BH* + Br* + H*": 1}, "adsorption_energy_eV": {"reaction": "BH2Br(g) → BH2Br*", "rev-vdW-DF2": -2.95, "r²SCAN+rVV10": -3.22, "optB88-vdW": -2.8, "RPBE": -2.01, "range": "1.21 eV, 44% of their mean size (0.42 eV without RPBE)", "signs": "agree"}, "formation_energy_eV": {"reaction": "BH3(g) + HBr(g) → BH2Br* + H2(g)", "rev-vdW-DF2": -3.8, "r²SCAN+rVV10": -4.06, "optB88-vdW": -3.65, "RPBE": -2.81, "range": "1.25 eV, 35% of their mean size (0.41 eV without RPBE)", "signs": "agree"}, "desorption": {"about": "Whole, by detailed balance with an ideal gas, assuming that every collision sticks with no barrier, on 15 sites a nm². It may react sooner. The adsorbate's atoms vibrate harmonically on a rigid slab, with imaginary modes and those under 50 cm⁻¹ raised to that, which understates the entropy of what is loosely bound.", "°C": [200, 300, 400], "rev-vdW-DF2_zero_point_change_on_adsorbing_eV": 0.01, "free_energy_of_adsorption_at_10_Pa_eV": {"rev-vdW-DF2": [-1.69, -1.43, -1.17], "r²SCAN+rVV10": [-1.95, -1.69, -1.43], "optB88-vdW": [-1.54, -1.28, -1.02], "RPBE": [-0.75, -0.49, -0.23]}, "log10_rate_constant_per_s": {"rev-vdW-DF2": [-14.1, -8.7, -4.9], "r²SCAN+rVV10": [-16.9, -11.0, -6.9], "optB88-vdW": [-12.4, -7.3, -3.8], "RPBE": [-4.1, -0.4, 2.1], "range": [12.8, 10.6, 9.0], "range_without_RPBE": [4.5, 3.7, 3.1]}}, "in_rev-vdW-DF2": {"bonded": "B to 3 Mo; H to 1 Mo (×2); Br to 2 Mo", "bonds_to_the_slab_Å": {"B1–Mo(s)": [2.26, 2.3, 2.56], "H2–Mo(s)": [2.01], "H3–Mo(s)": [1.97], "Br4–Mo(s)": [2.71, 2.73]}, "own_bonds_Å": {"B1–H2": 1.27, "B1–H3": 1.27, "B1–Br4": 2.19}, "bader_charge_e": -0.86, "bader_charges_e": {"B1": 0.68, "H2": -0.54, "H3": -0.55, "Br4": -0.46}, "work_function_eV": {"clean": 4.45, "with_it": 4.4}, "d_band_centre_of_the_bonded_atoms_when_clean_eV": -0.19, "largest_move_of_a_slab_atom_Å": 0.09, "wavenumbers_cm-1": "83 90 123 235 359 428 541 816 1059 1211 1968 2035", "poses_and_their_eV_above_it_on_the_structures_mesh": [["B to 3 Mo; H to 1 Mo (×2); Br to 2 Mo", 0.0], ["B to 3 Mo; H to 1 Mo (×2); Br to 1 Mo", 0.07], ["B to 3 Mo; H to 1 Mo (×2); Br to 1 Mo", 0.17]], "structure_Å": "B1 0.00 0.00 1.01; H2 -1.00 0.46 1.64; H3 0.54 -0.98 1.61; Br4 1.47 1.56 1.51; Mo(s) 0.05 0.62 -1.47; Mo(s) -2.03 -0.15 0.02; Mo(s) 0.10 -2.07 0.03; Mo(s) 1.04 3.09 -0.68; Mo(s) 3.02 1.13 -0.71"}, "doubts": ["Some of these results are doubtful; see the notes after them."], "notes_on_the_results": {"doubts": ["In DFT 2 of its 5 starts didn't stay whole, and the lowest of those became BH2* + Br*, so this minimum may be a high and short-lived one, whose energy is no guide to how strongly the face binds it."]}, "run_times": ["a search for a fragment's poses with the learned potential PET-MAD (70 atoms): 118 s on 16 vCPUs (Intel Xeon).", "relaxations with a learned potential, and not DFT (70 atoms): 17 s on one shared H100.", "rev-vdW-DF2 relaxation of a slab, 6 runs (66 to 70 atoms): 29 to 619 s each on 16 vCPUs (AMD EPYC, Intel Xeon).", "rev-vdW-DF2 single point on a slab, with a search for lower electronic states, 4 runs (66 to 70 atoms): 16 to 315 s each on 16 vCPUs (AMD EPYC).", "r²SCAN+rVV10 single point on a slab, with a search for lower electronic states, 2 runs (66 to 70 atoms): 117 to 322 s each on 16 vCPUs (AMD EPYC, Intel Xeon).", "optB88-vdW single point on a slab, with a search for lower electronic states, 2 runs (66 to 70 atoms): 36 to 69 s each on 16 vCPUs (AMD EPYC, Intel Xeon).", "RPBE single point on a slab, with a search for lower electronic states, 2 runs (66 to 70 atoms): 34 to 52 s each on 16 vCPUs (AMD EPYC).", "rev-vdW-DF2 force constants of an adsorbate by finite differences in the DFT code (70 atoms): 445 s on 16 vCPUs (AMD EPYC)."]}